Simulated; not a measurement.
{"property": "how strain changes a hop's barrier", "host": "zircon-type ZrSiO4", "formula": "ZrSiO4", "defect": "an interstitial Pt", "symbol": "Pt_i", "method": "Plane-wave PAW DFT, in a supercell of 180 sites with one k-point away from Γ, Gaussian smearing of 0.01 eV and no symmetry, at 0 K and without vibrations, dispersion or spin–orbit coupling. The starts are the lowest form and the highest saddle of the lowest path for long-range travel that a search with elastic bands had found in r²SCAN, without strain and with an older build. r²SCAN relaxed the atoms to 0.005 eV/Å without strain, and to 0.01 at each strain of the series. The saddle, to twice those forces, came from a minimum-mode search that tested its curvature and order once but not its ends, and was mostly followed by relaxations across that mode and our own Newton steps along it. HSE06 and PBEsol each moved the atoms again, without strain. Each method has its own lattice and elastic constants, and its cutoff's middle is 570 eV in r²SCAN, 510 eV in HSE06 and 510 eV in PBEsol. Each relaxed cell was searched for lower electronic states. A strained one starts from the unstrained structure and magnetic order, so another form may come lower under strain. Dipoles come from the stress less the perfect supercell's, averaged over the defect's own symmetry. Charged formation energies have Kumagai and Oba's correction, with r²SCAN's static permittivity and its slope in the strain. Their dipoles take the band edge's own slope, in place of the program's estimated offset. A barrier is a plain difference of energies.", "known_error": "This kind missed its check against measurements. The main methods missed five measured migration volumes, all small, by 93% of their mean size on average. Only one was in a host with a gap, germanium, where r²SCAN has the right sign but over twice the size. No saddle's anisotropy was checked. A migration volume can depend on the supercell's size, mostly in oxides and Ge. In r²SCAN a larger supercell changed 13 of 77 migration volumes by over 10% and 0.5 Å³, with a median of 19% among those. Ten of them were among the 32 in oxides, and two among the five in Ge.", "definitions": "Strain and stress are positive in tension. The conventional cell's a lies along x and its b in the plane of x and y, and tensors are listed as xx, yy, zz, yz, xz and xy. The elastic dipole is minus the formation energy's slope in the strain, with the atoms' chemical potentials fixed. The relaxation volume is that energy's slope in the pressure, where 1 Å³ is 6.24 meV/GPa. It's the crystal's change of volume at a fixed number of sites. An atom's listed neighbours are only its nearest, and may leave out bonds that are over about a tenth longer. A charged defect's values depend on where its electrons go, and have the Fermi level tied to the valence band's top unless they name the conduction band. Where a strain splits either edge, dipoles and slopes take its mean. The barrier is the saddle's energy over the lowest form's, which needn't lie beside it, and leaves out the defect's formation. The migration dipole is the saddle's less the mean over the lowest form's orientations, and a positive migration volume means that pressure raises the barrier. Under biaxial strain the crystal is a film on the named plane with a free face, and under uniaxial stress a bar along the named direction with free sides, both by linear elasticity. Slopes are for the printed orientation under each equivalent plane or direction. The series takes at each sign the one that lowers the energy most, as if the defect could turn, and does so for the form and the saddle separately, so it gives the easiest copy of this hop, which needn't be enough for long-range travel. The barrier's slopes hold only while a strain splits the lowest form's orientations by less than kT.", "notes": ["This charge needn't be the stable one at a given Fermi level.", "Without strain, one such path runs only along one line, or any equivalent one, and the search found none as low that spreads further."], "host_crystal": {"space_group": "I4_1/amd", "a_b_c_Å": {"r²SCAN": [6.623, 6.623, 5.988], "HSE06": [6.616, 6.616, 5.966], "PBEsol": [6.616, 6.616, 5.976]}, "volume_per_atom_Å3": {"r²SCAN": 10.94, "HSE06": 10.88, "PBEsol": 10.9}, "bulk_modulus_GPa": {"r²SCAN": 223, "HSE06": 223, "PBEsol": 217}, "elastic_constants_in_r²SCAN_GPa": {"C11": 417, "C12": 66, "C13": 154, "C33": 480, "C44": 110, "C66": 49}, "band_gap_eV": {"r²SCAN": 5.24, "HSE06": 6.49, "PBEsol": 4.7}, "gap_under_pressure_meV_per_GPa": {"r²SCAN": 27.6, "HSE06": 27.5, "PBEsol": 25.8}}, "lowest_form": {"charge": 2, "net_spin_μB": 0, "structure_in_r²SCAN": {"point_group_within_0.1_Å": "1", "in_words": "One Pt lies between the sites, with 4 O at 1.98 to 2.10 Å, 2 Si at 2.49 to 2.56 Å and 1 Zr at 2.76 Å. The host's other largest moves are O by 0.36 Å and O by 0.31 Å.", "nearest_atoms_Å": ["Pt 0.00 0.00 0.00", "O 1.96 -0.25 0.16", "O -1.98 -0.20 -0.33", "O -0.46 -1.38 1.43", "O 0.38 1.66 -1.23", "Si 1.69 -1.57 -0.93", "O -0.51 2.18 1.09", "Si -1.91 -1.57 0.63", "Zr 1.72 2.03 0.72"]}, "Bader_charges_and_volumes_in_r²SCAN": "Pt +0.74 e and 14.6 Å³; the perfect host's O -1.52 e and 13.3 Å³; the perfect host's Si +3.32 e and 2.8 Å³; the perfect host's Zr +2.77 e and 9.6 Å³", "elastic_dipole_eV": {"r²SCAN": [20.3, 17.9, 13.7, 6.7, -1.6, -2.0], "HSE06": [20.2, 17.5, 14.2, 6.7, -1.7, -2.2], "PBEsol": [18.1, 15.8, 14.0, 6.4, -1.4, -1.6]}, "relaxation_volume_Å3": {"r²SCAN": 12.9, "HSE06": 12.9, "PBEsol": 12.0}, "relaxation_volume_with_the_Fermi_level_at_the_conduction_band_Å3": {"r²SCAN": 21.7, "HSE06": 21.7, "PBEsol": 20.3}}, "saddle": {"charge": 2, "net_spin_μB": 0, "structure_in_r²SCAN": {"point_group_within_0.1_Å": "2", "in_words": "One Pt lies between the sites, with 4 O at 2.02 to 2.09 Å, 1 Si at 2.50 Å and 1 Zr at 2.81 Å. The host's other largest moves are O by 0.44 Å, O by 0.43 Å and Si by 0.41 Å.", "nearest_atoms_Å": ["Pt 0.00 0.00 0.00", "O 1.82 0.31 0.81", "O 0.31 1.82 -0.82", "O 0.26 -2.04 -0.38", "O -2.04 0.26 0.38", "Si 1.76 1.77 0.00", "Zr -1.99 -1.98 0.00"]}, "Bader_charges_and_volumes_in_r²SCAN": "Pt +0.70 e and 15.3 Å³", "elastic_dipole_eV": {"r²SCAN": [20.4, 20.4, 11.7, 1.0, -1.0, 1.6], "HSE06": [20.1, 20.1, 12.4, 1.0, -1.0, 1.5], "PBEsol": [18.0, 18.0, 11.9, 1.1, -1.1, 1.5]}, "relaxation_volume_Å3": {"r²SCAN": 13.3, "HSE06": 13.3, "PBEsol": 12.3}, "relaxation_volume_with_the_Fermi_level_at_the_conduction_band_Å3": {"r²SCAN": 22.2, "HSE06": 22.1, "PBEsol": 20.6}}, "hop": {"largest_moves_between_its_ends": "Pt by (0.3, -0.3, -1.3) Å", "barrier_eV": {"r²SCAN": 1.09, "HSE06": 1.1, "PBEsol": 1.04}, "migration_dipole_eV": {"r²SCAN": [1.3, 1.3, -2.0, 1.0, -1.0, 1.6], "HSE06": [1.3, 1.3, -1.8, 1.0, -1.0, 1.5], "PBEsol": [1.1, 1.1, -2.1, 1.1, -1.1, 1.5]}, "migration_volume_Å3": {"r²SCAN": 0.5, "HSE06": 0.5, "PBEsol": 0.3}, "slopes_of_the_barrier": {"meV_per_%_of_biaxial_strain": {"(0 0 1)": {"r²SCAN": -40, "HSE06": -37, "PBEsol": -35}}, "meV_per_%_of_strain_under_uniaxial_stress": {"[1 0 0], [0 1 0]": {"r²SCAN": -19, "HSE06": -18, "PBEsol": -16}}}, "classical_rates_with_an_assumed_prefactor_of_1e13_per_s": {"at_400_°C": {"log10_of_hops_per_s": {"r²SCAN": 4.8, "HSE06": 4.7, "PBEsol": 5.2}, "factor_at_1_GPa_of_pressure": {"r²SCAN": 0.95, "HSE06": 0.95, "PBEsol": 0.97}, "range_of_the_methods_in_decades": 0.5}}}, "agreement_of_the_methods": "Each of the defect's volumes and slopes has 3 methods. Of the 6 that aren't close to zero, they agree on every sign, and their range is a median 7% of the largest size.", "series_in_r²SCAN": {"hydrostatic_pressure": {"volume_change_%": [-1.5, 0.0, 1.5], "pressure_GPa": [3.48, 0.0, -3.21], "lowest_form": {"mean_distance_from_Pt_to_its_4_nearest_O_Å": [2.029, 2.033, 2.037]}, "saddle": {"mean_distance_from_Pt_to_its_4_nearest_O_Å": [2.055, 2.058, 2.061]}, "barrier_eV": [1.102, 1.092, 1.083]}, "biaxial_strain_on_(0 0 1)": {"strain_%": [-2.0, -1.0, 0.0, 1.0, 2.0], "stress_GPa": [-8.51, -4.05, 0.0, 3.64, 6.89], "volume_change_per_unit_strain": 1.36, "lowest_form": {"mean_distance_from_Pt_to_its_4_nearest_O_Å": [2.022, 2.027, 2.033, 2.038, 2.043]}, "saddle": {"mean_distance_from_Pt_to_its_4_nearest_O_Å": [2.046, 2.052, 2.058, 2.064, 2.071]}, "barrier_eV": [1.17, 1.132, 1.092, 1.052, 1.014]}, "uniaxial_stress_along_[1 0 0]_unless_another_is_named": {"strain_%": [-1.0, 0.0, 1.0], "stress_GPa": [-3.81, 0.0, 3.53], "volume_change_per_unit_strain": 0.65, "lowest_form": {"direction": ["[0 1 0]", null, "[1 0 0]"], "mean_distance_from_Pt_to_its_4_nearest_O_Å": [2.031, 2.033, 2.036]}, "saddle": {"mean_distance_from_Pt_to_its_4_nearest_O_Å": [2.055, 2.058, 2.061]}, "barrier_eV": [1.124, 1.092, 1.086]}}, "run_times": ["r²SCAN relaxation and search for lower states of the perfect supercell, in the DFT code (180 atoms): 416 s on 8 vCPUs (AMD EPYC).", "r²SCAN relaxation and search for lower states, in the DFT code (181 atoms): 360 s on 8 vCPUs (AMD EPYC 9755).", "r²SCAN relaxations and searches for lower states under strain of the perfect supercell, in the DFT code, 4 runs (180 atoms): 612 to 976 s each on 8 vCPUs (AMD EPYC).", "r²SCAN relaxations and searches for lower states under strain, in the DFT code (181 atoms): 3,124 s on 8 vCPUs (AMD EPYC 9755).", "r²SCAN saddle search and search for lower states, in the DFT code (181 atoms): 1,746 s on 8 vCPUs (AMD EPYC 9755).", "r²SCAN saddle searches and searches for lower states under strain, in the DFT code (181 atoms): 6,038 s on 8 vCPUs (AMD EPYC 9755).", "HSE06 relaxation and search for lower states of the perfect supercell, in the DFT code (180 atoms): 40 s on one H100.", "HSE06 relaxation and search for lower states, in the DFT code (181 atoms): 40 s on one H100.", "HSE06 saddle search and search for lower states, in the DFT code (181 atoms): 75 s on one H100.", "PBEsol relaxation and search for lower states of the perfect supercell, in the DFT code (180 atoms): 130 s on 8 vCPUs (AMD EPYC).", "PBEsol relaxation and search for lower states, in the DFT code (181 atoms): 199 s on 8 vCPUs (AMD EPYC 9755).", "PBEsol saddle search and search for lower states, in the DFT code (181 atoms): 285 s on 8 vCPUs (AMD EPYC 9755)."]}